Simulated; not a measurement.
{"step": "C2* → 2 C*", "face": "C54-TiSi₂(131)", "about": "Part of a network of reactions for the thermal atomic layer deposition of TiSi2 on itself. The slab was cut from the crystal at rev-vdW-DF2's lattice (a = 4.805, b = 8.267, c = 8.541 Å), and is 7.5 Å thick, with its lowest 50% of atoms held and Si and Ti outermost. In rev-vdW-DF2 its surface energy is 10% above that of the lowest face that was tried, (111), at chemical potentials midway between those of the film's equilibria with its two neighbouring solids. In rev-vdW-DF2's tests of this slab with Cl, CO and an adatom, a finer k-mesh than the energies' moved an energy of adsorption by up to 0.01 eV (0.8%), a wider cell (where the site was the same) by 0.008 eV (0.5%), and more held layers by 0.01 eV (0.7%), where the percentages are of those energies' mean size. By rev-vdW-DF2's static energies this ending would take up more Si even at the film's Si-poor limit, so a lone fragment here binds to a face that would probably be partly covered. The film is taken to be this form of the crystal, though it may grow in another, or be amorphous.", "method": "Plane-wave PAW DFT in our DFT code. rev-vdW-DF2 made the structures and vibrations, from starts that learned potentials proposed, and r²SCAN+rVV10, optB88-vdW and RPBE are single points on those structures. optB88-vdW is close kin to rev-vdW-DF2, so their agreement shows little, and RPBE has no dispersion, so it binds large fragments too weakly. A star marks what is adsorbed. Each fragment is alone in its cell on a clean face, where a film that grows is crowded and rough. Energies are electronic, with no zero-point energy unless they say so. The slab is Ti24Si48, with its lowest 36 atoms held, in a cell of 1.11 nm² by 22.5 Å, with a dipole correction. Its k-mesh is 2×2 shifted for structures and 3×3 shifted for energies, which are extrapolated from a Gaussian smearing of 0.2 eV. Each energy had a search for lower electronic states. rev-vdW-DF2's also tested for a magnet, and the other methods have spin only where it found one. Wavenumbers are with the slab held still, so by the reduced mass the stretch of a bond to one of its atoms is too low, by up to about half where that atom is much the lighter. Reactants and products are each at their lowest found, and apart, from runs that aren't among those timed here. Atoms count as bonded within 1.22 times the sum of their covalent radii plus 0.1 Å, and hollows of different stacking aren't told apart.", "search": "The learned potential PET-MAD began 18 scans and 40 guesses with the bonds half made, and refined the lowest, which it also tried at 24 other places. Another learned potential climbed from 32 copies of the lowest tops. DFT tried 3 of the lowest paths, and a lower one may exist. Moves between sites and conformers are taken to be faster than the step. One calculator jumped between all these structures, which is the likely cause of any warning on its trajectory's energy.", "known_errors": ["Against 15 barriers of small molecules on Ru, Rh, Ir and NiAl, derived from measurements (three are those of functionals that match molecular beams, one of them RPBE), the mean absolute error was 0.41 eV (46% of the mean size) in rev-vdW-DF2, 0.50 (55%) in r²SCAN+rVV10, 0.35 (39%) in optB88-vdW and 0.16 (18%) in RPBE. On average rev-vdW-DF2 put the 7 from the gas 0.56 eV (77%) too low, the 5 splittings on the surface 0.29 eV (31%) too low and the 3 recombinations 0.28 eV (22%) too high. In rev-vdW-DF2, 29 differences between them of over 0.2 eV (0.87 on average) were 58% off, and 86% had the right sign. So rev-vdW-DF2 missed our pass mark (0.2 eV and 25%, with differences under 50% off and 85% right in sign). RPBE met it. Trends between faces are barely tested. No measured case had a halogen, a precursor or a large ligand, or was on Mo or a silicide.", "No measured case had B, Si, P, a bare cluster or a C–C scission, and the error in an energy of formation grows with each atom.", "A random 162 steps were searched again on PET-MAD alone, about three times as hard and from another seed. In rev-vdW-DF2 its top was over 0.1 eV lower (about 14% of a typical barrier) in 24, and that much higher in 11. Only 10 of the lower ones were converged saddles that lead to the products, and those were at most 0.5 eV lower.", "As a test of the program alone, VASP made r²SCAN+rVV10 single points on the same structures for 1099 steps of smaller fragments without spin. Its barriers differed from our DFT code's by a mean 0.004 eV (0.6% of their mean size), and by at most 0.03."], "outcome": "The top is a saddle that was converged on DFT's forces, with a negative curvature along its mode. DFT relaxations from its two sides gave the structures before and after it. Those could stop at 0.05 eV/Å, so either may be a shelf and no true minimum.", "top_above_the_reactants_eV": {"rev-vdW-DF2": 1.68, "r²SCAN+rVV10": 1.81, "optB88-vdW": 1.49, "RPBE": 1.74, "range": "0.32 eV, 19% of their mean size (0.32 eV without RPBE)"}, "reaction_energy_eV": {"rev-vdW-DF2": 0.7, "r²SCAN+rVV10": 0.61, "optB88-vdW": 0.44, "RPBE": 0.84, "range": "0.40 eV, 62% of their mean size (0.26 eV without RPBE)", "signs": "agree"}, "rates": {"about": "By transition-state theory, at kT/h over the highest in free energy of the top and the two sides, with no tunnelling, diffusion or count of equivalent paths. Where two fragments meet, a constant is per site, and is to be multiplied by both coverages. The adsorbate's atoms vibrate harmonically on a rigid slab, with imaginary modes and those under 50 cm⁻¹ raised to that, which understates the entropy of what is loosely bound.", "°C": [200, 300, 400], "forward": {"rev-vdW-DF2_zero_point_change_to_the_top_eV": -0.05, "rev-vdW-DF2_prefactor_over_the_top_at_300_°C_per_s": "8.0e+12", "log10_rate_constant_per_s": {"rev-vdW-DF2": [-4.4, -1.4, 0.8], "r²SCAN+rVV10": [-5.9, -2.6, -0.2], "optB88-vdW": [-2.4, 0.3, 2.2], "RPBE": [-5.1, -1.9, 0.4], "range": [3.5, 2.9, 2.4], "range_without_RPBE": [3.5, 2.9, 2.4]}}, "backward": {"rev-vdW-DF2_zero_point_change_to_the_top_eV": -0.03, "rev-vdW-DF2_prefactor_over_the_top_at_300_°C_per_s": "4.3e+12", "log10_rate_constant_per_s": {"rev-vdW-DF2": [2.5, 4.3, 5.5], "r²SCAN+rVV10": [0.1, 2.3, 3.9], "optB88-vdW": [1.8, 3.7, 5.0], "RPBE": [3.3, 5.0, 6.1], "range": [3.2, 2.7, 2.2], "range_without_RPBE": [2.4, 2.0, 1.6]}}}, "in_rev-vdW-DF2": {"apart": {"C2*": "C to 2 Si and 1 Ti (×2)", "C*": "C to 2 Si and 2 Ti"}, "along_the_path": {"before": {"eV_against_the_top_on_the_structures_mesh": -0.42, "parting_C1–C2_Å": 1.5, "bonded": "C to 2 Si and 3 Ti; C to 2 Si and 1 Ti"}, "top": {"eV_against_the_top_on_the_structures_mesh": 0.0, "parting_C1–C2_Å": 2.2, "bonded": "C to 3 Si and 2 Ti; C to 2 Si and 1 Ti"}, "after": {"eV_against_the_top_on_the_structures_mesh": -0.28, "parting_C1–C2_Å": 2.64, "bonded": "C to 3 Si and 2 Ti; C to 2 Si and 1 Ti"}}, "at_the_top": {"bonds_to_the_slab_Å": {"C1–Si(s)": [1.91, 1.98, 2.07], "C1–Ti(s)": [2.1, 2.36], "C2–Si(s)": [1.85, 1.85], "C2–Ti(s)": [2.06]}, "bader_charge_e": -3.82, "bader_charges_e": {"C1": -2.05, "C2": -1.77}, "work_function_eV": {"clean": 4.38, "with_it": 4.51}, "d_band_centre_of_the_bonded_atoms_when_clean_eV": 1.25, "largest_move_of_a_slab_atom_Å": 0.8, "wavenumbers_cm-1": "273 359 424 493 600 680", "structure_Å": "C1 0.00 0.00 -0.27; C2 0.78 1.50 1.13; Ti(s) 0.22 0.09 -2.36; Ti(s) -2.26 -0.60 -0.60; Si(s) 0.07 -1.88 -0.62; Si(s) 1.89 0.12 0.58; Si(s) -1.02 1.37 0.73; Ti(s) 1.21 2.52 -0.61"}}, "doubts": ["Some of these results are doubtful; see the notes after them."], "notes_on_the_results": {"doubts": ["C* moves an atom of the slab by 0.88 Å, so it doesn't simply lie on the face as that was cut.", "On a rigid slab the saddle has no imaginary mode, so its lowest one is left out of the rates.", "The top moves an atom of the slab by 0.8 Å, so it doesn't simply lie on the face as that was cut."]}, "run_times": ["a search for a fragment's poses with the learned potential PET-MAD (74 atoms): 164 s on 16 vCPUs (AMD EPYC).", "a search for a step's saddles with the learned potential PET-MAD (74 atoms): 500 s on 16 vCPUs (AMD EPYC).", "rev-vdW-DF2 search for a saddle and its ends in our DFT code, with the learned potential PET-MAD choosing the steps, 2 runs (74 atoms): 315 to 1,121 s each on 16 vCPUs (Intel Xeon).", "rev-vdW-DF2 relaxation of a slab in our DFT code (72 atoms): 31 s on 16 vCPUs (AMD EPYC).", "rev-vdW-DF2 single point on a slab in our DFT code, with a search for lower electronic states, 3 runs (72 to 74 atoms): 17 to 227 s each on 16 vCPUs (AMD EPYC, Intel Xeon).", "r²SCAN+rVV10 single point on a slab in our DFT code, with a search for lower electronic states, 2 runs (72 to 74 atoms): 97 to 168 s each on 16 vCPUs (AMD EPYC, Intel Xeon).", "optB88-vdW single point on a slab in our DFT code, with a search for lower electronic states, 2 runs (72 to 74 atoms): 41 to 59 s each on 16 vCPUs (AMD EPYC, Intel Xeon).", "RPBE single point on a slab in our DFT code, with a search for lower electronic states, 2 runs (72 to 74 atoms): 22 to 38 s each on 16 vCPUs (AMD EPYC, Intel Xeon).", "searches for saddles and their ends with a learned potential, and not DFT (74 atoms): 13 s on one shared H100.", "rev-vdW-DF2 force constants of an adsorbate by finite differences in our DFT code (74 atoms): 137 s on 16 vCPUs (Intel Xeon)."]}